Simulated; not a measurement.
{"material": "amorphous SiO₂/largely crystalline HfO₂ with an oxide layer of 50% Lu and 50% Y", "family": "dipole layers between amorphous silica and largely crystalline hafnia", "design": {"dopant": "Lu", "codopant": "Y", "share": 50}, "added_cations_1e14_per_cm2": {"Lu": 3.63, "Y": 3.63}, "method": "Learned potentials made this structure. NEP89 quenched the two films, and PET-MAD relaxed them, and then, with every mass set to 25 u, melted the middle of the stack at 5000 K, held it at 3200 K for 4.5 ps, cooled it to 1400 K in 9 ps and then to 100 K, and relaxed it. r²SCAN at 500 eV (PAW, Γ point, dipole correction) then relaxed it for up to 12 steps, towards 0.12 eV/Å. Atoms tagged 0 stayed where the potentials put them, and those tagged 2 moved as one body. The undoped stacks' and crystalline oxides' values were calculated beforehand in the DFT code, with the same PAW files. A threshold shift is the vacuum step of a blank, which is the same stack with a layer of HfO₂, less this stack's.", "check_against_measurements": "This method missed its check: for six elements, differences between mean shifts were 0.32 V off, where 0.25 was allowed and predicting no change gives 0.44. That supports a large change's direction, and not its size. The other quantities are unchecked. No measured shift was compared for Lu. Measured with Y alone, in other stacks: −0.14 V for 0.1 nm of its oxide, and −0.22 V for 0.7 nm (Zheng et al., IEEE Transactions on Electron Devices, 2022).", "limits": "There is no silicon channel, gate metal or fixed charge, and the layer was put at the interface by hand. The potentials have no explicit long-range electrostatics. PET-MAD's energies favour large dipoles more than r²SCAN's do, so it probably exaggerates differences between layers. The slab's free faces can set its gap. The melt's height is fixed by an assumed volume for each oxide, which the added thickness mostly repeats.", "note": "This is one small glass. Its step scatters from glass to glass by 0.6 to 1.2 V, depending on the layer, so only the mean of many is a prediction. A state's shares are as the DFT code divides it among the atoms, and another division would give other shares.", "zero_of_the_shifts": "The blank only adds HfO₂ to HfO₂, which should shift nothing, yet its vacuum step lies 0.26 ± 0.05 V from that of the stack with no layer, for an unknown cause. So the zero of these shifts is unsure by about that much, and those from the blank were mostly more negative than the measured ones.", "threshold_shift_of_all_cells_V": {"mean": -0.373, "standard_error": 0.077, "cells": 128, "mean_from_the_stack_with_no_layer": -0.108}, "r2SCAN": {"vacuum_step_hafnia_less_silica_eV": -1.921, "slab_gap_eV": 4.228, "highest_filled_state_shares": {"O": 0.94, "Si": 0.03, "Hf": 0.0, "Y": 0.01, "Lu": 0.01}, "lowest_empty_state_shares": {"O": 0.56, "Si": 0.03, "Hf": 0.29, "Y": 0.07, "Lu": 0.04}, "threshold_shift_V": 0.626, "largest_force_left_eV_per_angstrom": 0.089, "dopants": {"Lu": {"effective_coordination_number": 5.12, "oxygen_bond_angstrom": 2.224, "share_of_its_oxygens_on_Si": 0.44, "share_of_its_oxygens_on_Hf": 0.61}, "Y": {"effective_coordination_number": 5.05, "oxygen_bond_angstrom": 2.206, "share_of_its_oxygens_on_Si": 0.59, "share_of_its_oxygens_on_Hf": 0.59}}, "Si_O_Si_bridges": 39, "oxygens_on_one_Si": 18, "O_O_bonds": 0}, "structure_from_the_learned_potentials": {"cell_angstrom": [10.5, 10.5, 29.0], "elements": "O O Si O O O O Si O O O Si O O O Si O Si Si O O O O O O O Si O Si Si O O O Si O O Si O Si O Si O O O O Si O O Si O Si O O O O Si O O Si O O Si Si O O Si Si O Si Si O O O O Hf O O O O O O O O O Hf Hf O Hf Hf O O Hf O Hf O O O Hf O Hf Hf O O O O O O Hf Hf O O O Hf Hf O O Hf O Hf O O Hf O O O Hf O O O O Hf Hf O Hf O O O Hf O O O O Hf Hf O O Y O Lu O O O Lu O Y O O O Y Lu O Y O Lu", "tags": "10001001100001100100101100100110101011111001100111110011100001001111001122121112221222121112211211212121222122111212121122221221111222112111212111111111111111111111", "positions_angstrom": [[6.377, 8.992, 10.053], [10.329, 9.98, 5.607], [3.38, 1.358, 6.31], [6.757, 5.049, 8.504], [0.653, 9.473, 10.165], [6.169, 8.656, 5.806], [4.841, 9.188, 7.989], [3.874, 2.051, 12.402], [1.0, 5.414, 12.132], [3.032, 5.545, 5.382], [8.821, 7.913, 5.683], [7.364, 7.682, 6.35], [7.902, 3.769, 6.535], [8.297, 7.455, 10.493], [3.549, 2.021, 10.822], [0.332, 0.782, 6.425], [10.494, 8.426, 7.715], [4.271, 2.057, 9.319], [10.331, 9.633, 8.804], [9.469, 2.91, 8.531], [6.704, 3.429, 10.741], [4.723, 3.605, 9.131], [5.443, 5.774, 10.605], [5.342, 0.832, 9.502], [10.488, 4.592, 6.827], [1.016, 7.548, 5.416], [10.204, 3.537, 9.872], [3.54, 8.05, 6.044], [9.413, 3.357, 6.97], [1.853, 6.61, 12.805], [0.862, 7.215, 17.577], [0.295, 0.471, 8.028], [0.138, 2.376, 10.873], [10.304, 8.426, 6.085], [3.395, 6.632, 12.513], [1.853, 0.997, 5.989], [0.456, 9.342, 11.759], [9.395, 9.136, 12.169], [8.162, 0.412, 16.498], [7.873, 2.018, 12.768], [2.274, 2.933, 14.631], [9.912, 2.078, 6.103], [6.963, 6.157, 6.046], [9.344, 4.579, 10.846], [0.886, 4.521, 9.284], [3.625, 4.202, 6.148], [1.872, 6.428, 7.547], [9.636, 4.149, 13.528], [7.748, 8.486, 9.369], [3.988, 9.205, 10.643], [5.917, 4.517, 9.791], [2.866, 3.113, 13.15], [3.558, 1.579, 7.917], [3.666, 2.724, 5.458], [7.014, 4.512, 13.165], [4.999, 9.737, 9.522], [3.878, 0.71, 13.316], [4.324, 0.111, 5.843], [2.386, 6.914, 6.063], [5.187, 4.408, 6.515], [7.48, 7.823, 7.949], [8.475, 7.793, 12.081], [4.714, 9.126, 6.388], [2.556, 3.998, 7.371], [1.388, 8.094, 12.189], [9.901, 5.133, 12.265], [6.822, 3.147, 12.328], [9.25, 6.547, 12.73], [6.7, 4.818, 6.892], [1.29, 4.928, 7.783], [7.102, 8.044, 12.863], [8.758, 9.728, 9.19], [6.382, 5.778, 23.554], [1.132, 8.532, 21.794], [2.982, 3.101, 17.507], [1.124, 5.804, 21.602], [1.028, 9.88, 17.906], [8.318, 7.342, 17.983], [5.36, 2.574, 12.899], [4.636, 8.534, 21.782], [4.635, 0.559, 21.597], [6.383, 0.528, 23.55], [2.394, 9.509, 15.504], [2.88, 5.779, 23.548], [9.885, 9.652, 22.091], [8.131, 1.815, 23.186], [2.843, 4.703, 20.04], [8.131, 7.064, 23.184], [1.193, 0.739, 19.434], [9.827, 1.907, 19.468], [4.793, 8.5, 13.777], [4.632, 1.817, 23.18], [4.631, 3.282, 21.791], [4.58, 0.706, 19.434], [6.467, 9.93, 19.941], [9.882, 8.217, 23.618], [4.55, 4.463, 17.912], [8.124, 0.768, 19.525], [6.38, 8.219, 23.606], [4.568, 5.751, 19.523], [4.632, 7.069, 23.175], [1.04, 2.043, 17.546], [6.38, 2.969, 23.615], [6.33, 4.528, 19.914], [1.128, 3.28, 21.791], [9.879, 5.775, 23.554], [8.138, 8.529, 21.793], [6.295, 8.171, 14.897], [9.878, 4.399, 22.084], [9.879, 2.967, 23.611], [8.054, 4.425, 18.112], [9.942, 4.636, 19.81], [8.098, 5.942, 19.47], [2.879, 4.4, 22.084], [6.223, 6.966, 19.496], [2.886, 8.218, 23.605], [9.951, 8.46, 18.42], [9.886, 0.526, 23.563], [9.943, 3.46, 18.079], [10.039, 7.129, 19.856], [2.88, 2.968, 23.611], [2.885, 9.651, 22.08], [8.138, 0.553, 21.606], [4.633, 5.804, 21.598], [6.528, 3.348, 15.81], [1.13, 1.815, 23.183], [2.887, 0.527, 23.548], [2.924, 1.97, 19.224], [5.136, 7.882, 16.48], [6.418, 1.907, 19.506], [6.328, 3.324, 18.041], [6.382, 4.4, 22.085], [8.129, 3.276, 21.791], [1.129, 7.066, 23.182], [9.864, 9.89, 19.947], [3.084, 7.035, 18.966], [8.13, 5.803, 21.602], [1.276, 5.975, 19.445], [2.363, 4.211, 15.624], [2.818, 10.051, 19.996], [1.128, 0.557, 21.602], [0.86, 2.19, 14.563], [6.389, 9.652, 22.08], [7.897, 4.624, 14.926], [8.321, 9.907, 17.838], [0.999, 0.038, 12.687], [6.382, 8.588, 18.166], [4.85, 1.955, 17.445], [3.008, 8.572, 17.346], [1.509, 6.819, 14.367], [4.533, 9.855, 18.038], [3.166, 1.951, 15.654], [1.014, 0.535, 15.965], [8.034, 1.79, 17.416], [5.126, 7.539, 11.658], [9.443, 0.281, 15.575], [9.612, 4.285, 16.173], [7.322, 6.462, 15.225], [10.01, 1.863, 12.814], [5.31, 1.618, 15.219], [1.257, 4.551, 17.958], [0.768, 5.669, 15.951], [6.782, 10.374, 15.718], [2.887, 9.349, 13.479]]}, "structure_after_r2SCAN": {"cell_angstrom": [10.5, 10.5, 29.0], "elements": "O O Si O O O O Si O O O Si O O O Si O Si Si O O O O O O O Si O Si Si O O O Si O O Si O Si O Si O O O O Si O O Si O Si O O O O Si O O Si O O Si Si O O Si Si O Si Si O O O O Hf O O O O O O O O O Hf Hf O Hf Hf O O Hf O Hf O O O Hf O Hf Hf O O O O O O Hf Hf O O O Hf Hf O O Hf O Hf O O Hf O O O Hf O O O O Hf Hf O Hf O O O Hf O O O O Hf Hf O O Y O Lu O O O Lu O Y O O O Y Lu O Y O Lu", "tags": "10001001100001100100101100100110101011111001100111110011100001001111001122121112221222121112211211212121222122111212121122221221111222112111212111111111111111111111", "positions_angstrom": [[6.385, 8.987, 10.036], [10.329, 9.98, 5.607], [3.38, 1.358, 6.31], [6.757, 5.049, 8.504], [0.667, 9.514, 10.151], [6.169, 8.656, 5.806], [4.841, 9.188, 7.989], [3.868, 2.079, 12.299], [1.039, 5.381, 12.096], [3.032, 5.545, 5.382], [8.821, 7.913, 5.683], [7.364, 7.682, 6.35], [7.902, 3.769, 6.535], [8.333, 7.437, 10.442], [3.503, 1.99, 10.74], [0.332, 0.782, 6.425], [10.494, 8.426, 7.715], [4.283, 2.053, 9.287], [10.331, 9.633, 8.804], [9.469, 2.91, 8.531], [6.778, 3.338, 10.651], [4.723, 3.605, 9.131], [5.502, 5.679, 10.652], [5.367, 0.839, 9.486], [10.488, 4.592, 6.827], [1.016, 7.548, 5.416], [10.205, 3.538, 9.854], [3.54, 8.05, 6.044], [9.413, 3.357, 6.97], [1.875, 6.618, 12.718], [0.904, 7.182, 17.376], [0.295, 0.471, 8.028], [0.095, 2.393, 10.892], [10.304, 8.426, 6.085], [3.412, 6.688, 12.41], [1.853, 0.997, 5.989], [0.451, 9.339, 11.731], [9.395, 9.132, 12.137], [8.216, 0.38, 16.267], [7.811, 2.008, 12.828], [2.288, 2.974, 14.486], [9.912, 2.078, 6.103], [6.963, 6.157, 6.046], [9.348, 4.628, 10.769], [0.909, 4.499, 9.281], [3.625, 4.202, 6.148], [1.872, 6.428, 7.547], [9.63, 4.115, 13.422], [7.761, 8.492, 9.354], [4.007, 9.224, 10.656], [5.957, 4.462, 9.776], [2.86, 3.151, 13.004], [3.558, 1.579, 7.917], [3.666, 2.724, 5.458], [7.027, 4.548, 13.025], [5.009, 9.749, 9.515], [3.916, 0.744, 13.216], [4.324, 0.111, 5.843], [2.386, 6.914, 6.063], [5.187, 4.408, 6.515], [7.48, 7.823, 7.949], [8.522, 7.761, 12.023], [4.714, 9.126, 6.388], [2.556, 3.998, 7.371], [1.367, 8.064, 12.067], [9.934, 5.118, 12.193], [6.828, 3.146, 12.257], [9.314, 6.538, 12.687], [6.7, 4.818, 6.892], [1.29, 4.928, 7.783], [7.141, 7.988, 12.783], [8.76, 9.742, 9.194], [6.42, 5.767, 23.31], [1.17, 8.521, 21.55], [3.002, 3.114, 17.342], [1.162, 5.793, 21.358], [1.064, 9.849, 17.659], [8.371, 7.312, 17.77], [5.335, 2.641, 12.78], [4.674, 8.523, 21.538], [4.672, 0.548, 21.353], [6.42, 0.517, 23.306], [2.519, 9.541, 15.275], [2.918, 5.768, 23.304], [9.923, 9.641, 21.847], [8.168, 1.804, 22.943], [2.886, 4.678, 19.794], [8.169, 7.053, 22.94], [1.231, 0.712, 19.189], [9.85, 1.884, 19.261], [4.869, 8.535, 13.64], [4.67, 1.806, 22.937], [4.669, 3.271, 21.548], [4.618, 0.689, 19.185], [6.514, 9.906, 19.698], [9.92, 8.206, 23.375], [4.584, 4.443, 17.686], [8.166, 0.746, 19.286], [6.418, 8.208, 23.362], [4.605, 5.743, 19.283], [4.67, 7.058, 22.932], [1.067, 2.006, 17.347], [6.418, 2.958, 23.371], [6.35, 4.513, 19.686], [1.166, 3.269, 21.547], [9.917, 5.764, 23.31], [8.176, 8.518, 21.55], [6.347, 8.156, 14.76], [9.915, 4.388, 21.84], [9.916, 2.956, 23.368], [8.078, 4.387, 17.909], [9.969, 4.621, 19.587], [8.132, 5.914, 19.238], [2.916, 4.389, 21.84], [6.262, 6.949, 19.266], [2.923, 8.207, 23.361], [10.003, 8.428, 18.212], [9.923, 0.515, 23.319], [9.979, 3.425, 17.873], [10.085, 7.118, 19.652], [2.917, 2.957, 23.367], [2.923, 9.64, 21.836], [8.175, 0.542, 21.362], [4.671, 5.793, 21.354], [6.529, 3.315, 15.634], [1.168, 1.804, 22.939], [2.924, 0.516, 23.304], [2.951, 1.952, 19.027], [5.143, 7.807, 16.311], [6.475, 1.888, 19.294], [6.348, 3.301, 17.832], [6.42, 4.389, 21.842], [8.166, 3.264, 21.547], [1.167, 7.055, 22.939], [9.905, 9.866, 19.716], [3.121, 7.009, 18.736], [8.167, 5.792, 21.358], [1.319, 5.963, 19.215], [2.384, 4.254, 15.46], [2.853, 10.034, 19.756], [1.165, 0.546, 21.358], [0.876, 2.232, 14.441], [6.426, 9.64, 21.836], [7.9, 4.597, 14.786], [8.398, 9.871, 17.587], [1.006, 0.016, 12.675], [6.432, 8.567, 17.947], [4.87, 1.912, 17.281], [3.092, 8.502, 17.063], [1.561, 6.872, 14.275], [4.568, 9.817, 17.813], [3.191, 1.993, 15.493], [1.077, 0.496, 15.736], [8.066, 1.748, 17.183], [5.187, 7.496, 11.576], [9.477, 0.307, 15.302], [9.627, 4.247, 16.001], [7.382, 6.447, 15.112], [9.956, 1.81, 12.803], [5.321, 1.572, 15.034], [1.277, 4.525, 17.754], [0.749, 5.661, 15.762], [6.821, 10.306, 15.537], [2.974, 9.33, 13.234]]}, "run_times": ["melt and quench of 2 cells with the learned potential PET-MAD, 64 runs (164 atoms): 2,047 to 5,212 s each on 4 vCPUs (AMD EPYC, Intel Xeon).", "r²SCAN relaxation, 128 runs (164 atoms): 135 to 1,045 s each on 16 vCPUs (AMD EPYC, Intel Xeon).", "HSE06 single point, 4 runs (164 atoms): 810 to 1,024 s each on 16 vCPUs (Intel Xeon)."]}